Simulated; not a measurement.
{"formula": "RbPb2PuBr8", "space_group": "P2/m", "property": "Bader charges", "method": {"name": "r²SCAN+U (U = 1 eV on Pu), with Bader's analysis of the density", "program": "our DFT code", "known_error": "In our tests on over 100 crystals, our DFT code's and VASP's mean charges of an element differed by 0.01 e in the median, and by about 0.3 e at most, in perchlorates, where our DFT code's match a calculation with all the electrons."}, "notes": ["A Bader charge is not an oxidation state: in a salt it's usually smaller, and in an alloy it also counts how the atoms share the space.", "Our own script averages the atoms' charges, and gives any maximum of the density on a bond between two like atoms of a non-metal or metalloid to those atoms.", "The values leave out spin–orbit coupling.", "The remaining notes are on the crystal's structure and ground state.", "Without spin–orbit coupling, the gap in r²SCAN+U of a compound of Pb, Bi or Po can be far wider than the real one, as it is in PbTe and Bi₂Te₃.", "With spin–orbit coupling a gap in r²SCAN+U is usually too narrow, so it needn't be nearer the real one than the gap without.", "r²SCAN+U can choose the wrong magnetic order, or give one to a crystal that really has none."], "caution": "The crystal's structure or ground state is in some doubt; see the notes after the results.", "structure": {"cell": {"a": 6.951, "b": 9.299, "c": 7.207, "beta": 90.96}, "sites": [["Rb", "1a", 0, 0, 0], ["Pb", "2l", 0.5, 0.2484, 0.5], ["Pu", "1b", 0, 0.5, 0], ["Br", "2m", 0.265, 0, 0.6189], ["Br", "2n", 0.2408, 0.5, 0.668], ["Br", "4o", 0.2528, 0.2833, 0.1504]], "relaxed_in": "r²SCAN+U (U = 1 eV on Pu)", "starting_structure": "a calculated one from the Alexandria database"}, "values": {"mean_charges_e": {"Rb": 0.85, "Pb": 1.25, "Pu": 1.96, "Br": -0.66}, "mean_basin_volumes_Å3": {"Rb": 28.5, "Pb": 26.7, "Pu": 21.8, "Br": 42.9}}, "ground_state": {"method": "r²SCAN+U", "program": "our DFT code", "energy_above_hull_meV_per_atom": 46, "magnetic_order": "ferromagnetic", "kind_of_order_is_decided_in_this_method": false}, "notes_on_the_results": {"notes": ["The basins leave out 4% of the cell, where the density is under 0.001 electrons per bohr³.", "The remaining notes are on the crystal's structure and ground state.", "The ground state's moments on plutonium are the spins alone, without the orbital moments that spin–orbit coupling brings. The real moments on plutonium, and their order, may be quite different, or they may vanish.", "The magnetic order is undecided, since the lowest states are too close to rank with confidence."]}, "run_times": {"this_property": ["Our DFT code, r²SCAN+U single point with Bader charges (12 atoms, 80 k-points, spin-polarised): 2.0 min on 16 vCPUs (Intel Xeon)."]}}